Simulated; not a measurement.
{"formula": "BaAg2CrS4", "space_group": "I222", "property": "relaxed structure and formation energy", "method": {"name": "r²SCAN", "program": "dft", "known_error": "On compounds other than oxides and halides in our tests, it missed measured formation enthalpies by 0.06 eV per atom and volumes by 1.6% on average. Its competing phases and elements may have used any of our builds. Put on one zero, their energies agreed within 0.13 meV per atom in nine of ten, but about one magnetic run in fifty ended in another state."}, "notes": ["A learned potential took the relaxation's first steps, and DFT finished it. No distortion of lower symmetry was looked for, except any that an order of spins or orbitals brings, so the crystal may be unstable against one.", "The hull is built from a list of measured and predicted phases of these elements, in the same method. Most of those were relaxed by a learned potential and then loosely by DFT, which in a few left the potential's cell as it was.", "In our tests the cohesive energies of 22 transition metals missed by 0.4 eV per atom on average, and a compound carries its elements' errors in proportion.", "Our list of phases has no other structure of this formula, so none was compared.", "r²SCAN can choose the wrong magnetic order, or give one to a crystal that really has none."], "caution": "Some of these results are doubtful; see the notes after them.", "structure": {"cell": {"a": 6.543, "b": 7.079, "c": 8.098}, "sites": [["Ag", "4i", 0, 0, 0.3138], ["Ba", "2b", 0.5, 0, 0], ["Cr", "2d", 0, 0.5, 0], ["S", "8k", 0.1844, 0.3134, 0.1577]], "relaxed_in": "r²SCAN", "before_relaxation": {"source": "a calculated one from the Open Quantum Materials Database", "space_group": "I222", "cell": {"a": 6.559, "b": 7.136, "c": 8.108}, "sites": [["Ag", "4i", 0, 0, 0.3081], ["Ba", "2b", 0.5, 0, 0], ["Cr", "2d", 0, 0.5, 0], ["S", "8k", 0.1842, 0.3152, 0.1581]]}}, "values": {"formation_energy_eV_per_atom": -0.95, "energy_above_hull_meV_per_atom": 73, "cohesive_energy_eV_per_atom": 3.84, "band_gap_eV": 0.24, "gap_is_direct": false, "least_direct_gap_eV": 0.31, "density_g_per_cm3": 4.72, "volume_Å3_per_atom": 23.45, "magnetic_order": "ferromagnetic", "kind_of_order_is_decided_in_this_method": false, "net_moment_μB_per_formula_unit": 2.0, "dimensions_of_bonding": 3, "is_polar": false, "nearest_neighbours_Å": {"Cr–S": 2.2, "Ag–S": 2.46, "Ba–S": 3.29}, "neighbours": {"Ag": "4 S (2 at 2.46 and 2 at 2.82 Å, the nearest two 169° apart) and 1 Ag at 3.02 Å [AgS₄, with angles of 89, 96, 127 and 169°]", "Ba": "8 S (4 at 3.29 and 4 at 3.30 Å) [BaS₈ triangular dodecahedron]", "Cr": "4 S at 2.20 Å [CrS₄ tetrahedron, angles 106 to 113°]", "S": "1 Cr at 2.20 Å, 2 Ag at 2.46 and 2.82 Å and 2 Ba at 3.29 and 3.30 Å"}, "shortest_distances_of_other_pairs_Å": {"Ag–Cr": 3.6, "Ag–Ba": 3.85}, "lowest_mixture_of_other_formulas": [{"formula": "AgCrS2", "space_group": "R-3m", "share_of_atoms": 0.5, "formation_energy_eV_per_atom": -0.744, "structure_is_by_analogy": true}, {"formula": "BaAg2S2", "space_group": "R-3", "share_of_atoms": 0.312, "formation_energy_eV_per_atom": -1.079, "structure_is_from": "our own calculations"}, {"formula": "BaS2", "space_group": "C2/c", "share_of_atoms": 0.188, "formation_energy_eV_per_atom": -1.672, "structure_is_from": "the Materials Project"}], "energy_above_that_mixture_meV_per_atom": 73}, "notes_on_the_results": {"notes": ["Through its 4 S, Ag shares edges with 4 Ba, and corners with 4 Ag (Ag–S–Ag 138°) and 4 Cr. Through its 8 S, Ba shares edges with 8 Ag and 2 Cr, and corners with 8 Ba and 4 Cr. Through its 4 S, Cr shares edges with 2 Ba, and corners with 8 Ag and 4 Ba.", "The formation energy is relative to fcc Ag, bcc Ba, antiferromagnetic bcc Cr and orthorhombic S₈.", "The AgCrS₂ in the mixture lies 14 meV per atom below a measured form, which is in space group R3m (COD 1534298).", "The BaAg₂S₂ in the mixture lies 27 meV per atom below a measured form, which is in space group P-3m1 (COD 1509711).", "The magnetic order is undecided, since the lowest states are too close to rank with confidence.", "The band gap runs from the top of the valence bands at the zone-boundary point k = (0, 0, 1) in the minority spin to the bottom of the conduction bands at a point near k = (0, 0.25, 0) in the other. The least direct gap within one spin lies at the zone-boundary point k = (0, 0, 1). Here k is in the reciprocal axes of the conventional cell.", "Calculated moments can open a gap as narrow as this crystal's in one that is really a metal, as r²SCAN's do in TaSe₂, though a real gap may also be wider."]}, "run_times": {"relaxation_and_ground_state": ["The learned potential PET-OMat, first guess at the structure, which DFT may not use (8 atoms): 12 s on 4 vCPUs (AMD EPYC).", "r²SCAN single point, 8 runs: from 7 s (8 atoms, 96 k-points, light settings) to 23 s (16 atoms, 48 k-points, spin-polarised, light settings) on 4 vCPUs (AMD EPYC), summing to 2.2 min.", "r²SCAN single point, 7 runs (16 atoms, spin-polarised): from 10 s (48 k-points, light settings) to 21 s (108 k-points, light settings) on 16 vCPUs (AMD EPYC), summing to 1.8 min.", "r²SCAN relaxation (8 atoms, 108 k-points, spin-polarised, 6 steps): 11 s on 16 vCPUs (Intel Xeon).", "r²SCAN single point with band energies (8 atoms, 6×6×6 k-mesh, bands at 155 k-points, spin-polarised): 31 s on 16 vCPUs (AMD EPYC).", "r²SCAN single point with band energies, 2 runs (8 atoms, 6×6×6 k-mesh, spin-polarised): 30 s (bands at 30 k-points) and 31 s (bands at 15 k-points) on 4 vCPUs (AMD EPYC).", "Together these used 53 vCPU-minutes."]}}